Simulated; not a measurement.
{"formula": "Cr3Mn2Ga2", "space_group": "R-3m", "property": "band gap", "method": {"name": "HSE06, without phonons or spin–orbit coupling", "program": "dft", "known_error": "In our tests HSE06 closed several narrow gaps, of up to 0.3 eV, and an optical one of 0.75 eV. A zero can also be false where the real crystal has a lower symmetry."}, "notes": ["The remaining notes are on the crystal's structure and ground state.", "r²SCAN puts the magnetic metals Cr, Fe and Co too low in energy beside many of their compounds, so one that has been made can seem unstable, most of all where that element is among its competing phases.", "r²SCAN can give a metal moments that are too large, or that the real one lacks, and can choose the wrong order.", "r²SCAN's large moments on Cr made several metals' volumes over 5% too large in our tests."], "values": {"band_gap_eV": 0.0}, "structure": {"cell": {"a": 4.302, "c": 18.549}, "sites": [["Cr", "3a", 0, 0, 0], ["Cr", "6c", 0, 0, 0.149], ["Mn", "6c", 0, 0, 0.2847], ["Ga", "6c", 0, 0, 0.4277]], "relaxed_in": "r²SCAN", "starting_structure": "a calculated one from the Alexandria database"}, "ground_state": {"method": "r²SCAN", "program": "dft", "energy_above_hull_meV_per_atom": 44, "band_gap_eV": 0.0, "magnetic_order": "antiferromagnetic"}, "run_times": {"this_property": ["HSE06 single point with band energies (14 atoms, 100 k-points, bands at 8 k-points, spin-polarised): 79 s on 16 vCPUs (AMD EPYC).", "HSE06 single point (14 atoms, 100 k-points, spin-polarised): 31 s on 16 vCPUs (AMD EPYC).", "Together these used 29 vCPU-minutes."]}}